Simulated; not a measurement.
{"material": "Au(001) on WO₃(010) (monoclinic tungsten trioxide structure)", "family": "metal films on oxides and halides", "design": {"metal": "Au(001)", "substrate": "WO3(010)"}, "interface": "Au(001) on WO₃(010) (monoclinic tungsten trioxide structure)", "metal_structure": "fcc", "model": "A clean film on a clean face, at 0 K. It is strained to a common cell with at least six of its atoms to a layer, and never to a smaller one or a multiple of that, even where the two lattices match, so it usually meets the face at many different sites. The work of adhesion is the work to part them, or twice the metal's surface energy if that is less. The contact angle follows from it by the Young–Dupré equation.", "method": "r²SCAN+rVV10 with PAW at 450 eV, in the DFT code. The learned potential PET-MAD searched for the face's reconstruction and the film's placing, and DFT relaxed the lowest that it found, with the ceramic's lower half held and the film's outer layers rigid. There is no dipole correction. Each material's crystal and surface energy, and an insulator's band edges, were calculated once beforehand, and aren't among this design's timed runs.", "check_against_measurements": {"summary": "The work of adhesion was compared with published wetting, mostly read at second hand (Harding 1970, Ogino 1973, Li 1992, Gladkikh 2015, and others). Nearly all is of liquid drops, whose works were divided by 0.78, the median ratio of the liquids' measured tensions to the calculated surface energies. On 46 pairs, changes were 0.73 J/m² off, against 0.84 for predicting none, but changes of substrate alone were no better than predicting none, and Fe, Co and Ni on silica came out about 1 J/m² too low. So the least change is supported only for a change of metal. A single contact angle, fitted to all pairs, does better, at 0.60. Pairs that reacted in the laboratory were left out, though some are allowed here, such as Ti on MgO. The angle was not scored, and the height and the barrier are unchecked. Three pairs that were found later, on Y₂O₃ and BaTiO₃, were missed by 0.4 to 0.6 J/m², and leave those figures nearly as they are. Only 16 of the listed crystals were compared, so the rest are unchecked, as are films of Sb, Bi and compounds.", "properties": {"work of adhesion": {"bar": "missed, with an error in a change of 0.73 J/m² where at most 0.45 was allowed, and 73% of signs right where 80% were needed", "least_change_taken_as_resolved": "0.8 J/m²"}}, "failed": {"a work of adhesion's change between two substrates": "an error in a change of 0.68 J/m², against a bar of 0.45 and 0.60 for predicting no change"}}, "warnings": ["A barrier below about 1 eV may be no barrier at all, since r²SCAN's Fermi level stops near its own conduction edge, which lies up to 0.8 eV below HSE06's.", "There is no Hubbard U, and no spin unless the metal is a magnet, so electrons that pass to the oxide's cations are poorly described."], "work_of_adhesion_J_per_m2": 0.46, "work_to_part_J_per_m2": 0.46, "work_to_part_before_sides_relax_J_per_m2": 0.58, "work_to_part_by_PET_MAD_J_per_m2": 0.14, "given_back_as_sides_relax_J_per_m2": {"film": 0.03, "ceramic": 0.09}, "contact_angle_degrees": 132, "metal_surface_energy_J_per_m2": 1.39, "ceramic_surface_energy_mean_of_both_faces_J_per_m2": 0.78, "first_layer_above_highest_ceramic_atom_angstrom": 1.88, "first_layer_to_nearest_ceramic_atom": {"Au–O": {"least_angstrom": 2.25, "mean_angstrom": 2.97, "film_atoms": 13, "film_atoms_near_the_least": 4, "near_means_within_angstrom": 0.35}, "Au–W": {"least_angstrom": 3.85, "mean_angstrom": 4.2, "film_atoms": 13, "film_atoms_near_the_least": 7, "near_means_within_angstrom": 0.35}}, "in_the_top_angstrom_of_a_cell_of_the_bare_face": "2 O", "area_angstrom2": 110.9, "film_principal_strains": [0.034, -0.0189], "angle_as_laid_between_film_shortest_in_plane_bond_and_face_shortest_repeat_degrees": 11.9, "k_mesh": [3, 3, 1], "electron_barrier_with_HSE06_edges_eV": 0.24, "ceramic_HSE06_gap_on_its_mesh_eV": 3.1, "barrier_range_over_the_middle_atoms_eV": 0.43, "barrier_definition": "The bulk's HSE06 conduction edge, lined up on the electrostatic potential at the slab's middle atoms, less the slab's r²SCAN+rVV10 Fermi level. The range is the span of those atoms' line-ups. That span is between single sites of a thin, relaxed slab, and isn't the mean's error. In 173 test designs the innermost atoms alone moved the mean by at most about 0.25 eV.", "bulk_HSE06_and_r2SCAN_edges_seconds_on_16_CPUs": 1172, "crystals": ["WO₃ is indexed in P21/c, with a = 7.277 Å, b = 7.432 Å, c = 10.402 Å, β = 132.9°, as DFT relaxed it. It started from the Crystallography Open Database's entry 2106382, which PET-MAD relaxed first."], "structure_relaxed_by_PET_MAD": {"cell_angstrom": [[-10.402, 0.0, 0.0], [-0.491, -10.657, 0.0], [0.0, 0.0, 35.205]], "elements": ["O", "O", "O", "O", "O", "O", "O", "O", "O", "O", "W", "W", "O", "O", "W", "W", "W", "W", "O", "O", "W", "W", "O", "O", "O", "O", "O", "O", "O", "O", "O", "O", "O", "O", "O", "O", "O", "O", "O", "O", "O", "O", "W", "W", "O", "O", "W", "W", "W", "W", "O", "O", "W", "W", "O", "O", "O", "O", "O", "O", "O", "O", "O", "O", "O", "O", "O", "O", "O", "O", "O", "O", "O", "O", "W", "W", "O", "O", "W", "W", "W", "W", "O", "O", "W", "W", "O", "O", "O", "O", "O", "O", "O", "O", "O", "O", "O", "O", "O", "O", "O", "O", "O", "O", "O", "O", "W", "W", "O", "O", "W", "W", "W", "W", "O", "O", "W", "W", "O", "O", "O", "O", "O", "O", "O", "O", "O", "O", "Au", "Au", "Au", "Au", "Au", "Au", "Au", "Au", "Au", "Au", "Au", "Au", "Au", "Au", "Au", "Au", "Au", "Au", "Au", "Au", "Au", "Au", "Au", "Au", "Au", "Au", "Au", "Au", "Au", "Au", "Au", "Au", "Au", "Au", "Au", "Au", "Au", "Au", "Au", "Au", "Au", "Au", "Au", "Au", "Au", "Au", "Au", "Au", "Au", "Au", "Au", "Au"], "positions_angstrom": [[-8.377, -10.39, 5.506], [-2.93, -5.062, 5.506], [-5.122, -7.87, 5.5], [-10.078, -2.541, 5.5], [-6.612, -3.973, 7.449], [-1.656, -9.302, 7.449], [-1.372, -1.205, 7.168], [-6.818, -6.534, 7.168], [-6.393, -1.299, 7.172], [-1.437, -6.628, 7.172], [-2.588, -0.074, 7.977], [-8.034, -5.403, 7.977], [-6.759, -9.204, 7.33], [-1.313, -3.875, 7.33], [-5.461, -2.696, 7.947], [-0.505, -8.024, 7.947], [-5.316, -7.783, 7.171], [-10.271, -2.454, 7.171], [-3.939, -1.248, 7.955], [-9.386, -6.576, 7.955], [-8.098, -10.426, 7.167], [-2.652, -5.098, 7.167], [-4.166, -9.262, 7.634], [-9.122, -3.933, 7.634], [-9.434, -9.123, 7.674], [-3.988, -3.794, 7.674], [-4.087, -6.492, 7.599], [-9.043, -1.163, 7.599], [-5.77, -2.612, 9.642], [-0.814, -7.94, 9.642], [-2.152, -0.018, 9.65], [-7.598, -5.347, 9.65], [-7.841, -10.633, 9.49], [-2.395, -5.304, 9.49], [-5.746, -7.77, 9.48], [-0.299, -2.441, 9.48], [-4.104, -1.154, 11.272], [-9.55, -6.483, 11.272], [-4.126, -9.114, 11.218], [-9.081, -3.785, 11.218], [-9.368, -9.124, 11.185], [-3.922, -3.795, 11.185], [-2.76, -0.066, 11.748], [-8.206, -5.394, 11.748], [-9.214, -1.071, 11.279], [-4.259, -6.399, 11.279], [-5.391, -2.744, 11.793], [-0.436, -8.072, 11.793], [-5.416, -7.758, 11.188], [-10.371, -2.43, 11.188], [-1.587, -9.434, 11.836], [-6.543, -4.106, 11.836], [-8.059, -10.465, 11.204], [-2.613, -5.136, 11.204], [-1.448, -1.425, 11.801], [-6.894, -6.754, 11.801], [-6.691, -1.37, 11.801], [-1.736, -6.699, 11.801], [-6.713, -9.351, 11.624], [-1.267, -4.022, 11.624], [-4.888, -2.607, 13.429], [-10.335, -7.936, 13.429], [-3.487, -10.547, 13.436], [-8.442, -5.219, 13.436], [-8.688, -10.547, 13.567], [-3.242, -5.219, 13.567], [-5.134, -7.936, 13.574], [-10.089, -2.607, 13.574], [-6.489, -4.028, 15.364], [-1.529, -9.36, 15.374], [-1.507, -1.365, 15.209], [-6.956, -6.699, 15.202], [-6.634, -1.44, 15.203], [-1.681, -6.776, 15.201], [-2.882, -10.454, 15.784], [-7.841, -5.127, 15.763], [-6.797, -9.434, 15.189], [-1.354, -4.104, 15.179], [-5.153, -2.456, 15.785], [-10.603, -7.787, 15.798], [-5.656, -8.062, 15.199], [-0.212, -2.734, 15.197], [-4.017, -1.092, 15.733], [-9.471, -6.42, 15.737], [-7.946, -0.09, 15.242], [-2.989, -5.422, 15.241], [-4.19, -9.138, 15.83], [-9.15, -3.809, 15.831], [-9.327, -9.134, 15.79], [-3.885, -3.81, 15.794], [-4.338, -6.501, 15.734], [-9.292, -1.172, 15.735], [-5.506, -2.466, 17.518], [-0.549, -7.815, 17.528], [-2.658, -10.626, 17.522], [-7.611, -5.315, 17.501], [-7.335, -0.03, 17.375], [-2.353, -5.373, 17.358], [-6.029, -7.92, 17.375], [-0.614, -2.593, 17.367], [-3.845, -1.188, 19.322], [-9.279, -6.536, 19.302], [-4.237, -9.152, 19.281], [-9.201, -3.844, 19.193], [-9.39, -9.288, 19.348], [-3.935, -3.935, 19.245], [-2.896, -10.451, 19.725], [-7.855, -5.117, 19.678], [-9.119, -1.282, 19.091], [-4.162, -6.591, 19.085], [-5.079, -2.468, 19.68], [-10.524, -7.787, 19.72], [-5.698, -8.025, 19.054], [-0.257, -2.703, 19.04], [-1.582, -9.204, 19.697], [-6.539, -3.88, 19.612], [-7.781, -0.083, 19.036], [-2.818, -5.402, 19.013], [-1.184, -1.29, 19.802], [-6.633, -6.618, 19.821], [-6.55, -1.206, 19.842], [-1.59, -6.529, 19.819], [-6.861, -9.291, 19.585], [-1.418, -3.964, 19.597], [-4.854, -2.627, 21.396], [-10.301, -7.818, 21.441], [-3.248, -10.509, 21.425], [-8.229, -5.075, 21.376], [-16.69, -6.029, 23.558], [-10.297, -6.696, 23.53], [-7.994, -8.427, 23.581], [-14.338, -7.563, 23.563], [-12.036, -9.204, 23.617], [-9.745, -10.859, 23.562], [-7.397, -12.399, 23.553], [-16.089, -10.0, 23.578], [-13.778, -11.706, 23.517], [-11.443, -13.307, 23.501], [-8.555, -4.166, 23.482], [-15.539, -14.262, 23.48], [-12.643, -5.114, 23.504], [-6.598, -3.88, 25.565], [-10.628, -4.714, 25.532], [-8.317, -6.318, 25.566], [-14.665, -5.47, 25.563], [-12.342, -7.136, 25.588], [-10.022, -8.788, 25.59], [-7.709, -10.454, 25.617], [-16.38, -7.97, 25.617], [-14.066, -9.634, 25.588], [-11.749, -11.285, 25.585], [-9.425, -12.95, 25.564], [-15.767, -12.102, 25.556], [-13.461, -13.705, 25.526], [-16.694, -5.93, 27.655], [-10.331, -6.75, 27.655], [-8.006, -8.39, 27.655], [-14.369, -7.57, 27.655], [-12.045, -9.21, 27.655], [-9.72, -10.849, 27.655], [-7.395, -12.489, 27.655], [-16.083, -10.029, 27.655], [-13.758, -11.669, 27.655], [-11.433, -13.308, 27.655], [-8.618, -4.291, 27.655], [-15.472, -14.128, 27.655], [-12.656, -5.11, 27.655], [-6.598, -3.881, 29.705], [-10.637, -4.7, 29.705], [-8.312, -6.34, 29.705], [-14.675, -5.52, 29.705], [-12.35, -7.16, 29.705], [-10.025, -8.8, 29.705], [-7.701, -10.439, 29.705], [-16.389, -7.98, 29.705], [-14.064, -9.619, 29.705], [-11.739, -11.259, 29.705], [-9.414, -12.898, 29.705], [-15.777, -12.079, 29.705], [-13.452, -13.718, 29.705]]}, "structure_relaxed_by_DFT": {"cell_angstrom": [[-10.402, 0.0, 0.0], [-0.491, -10.657, 0.0], [0.0, 0.0, 35.205]], "elements": ["O", "O", "O", "O", "O", "O", "O", "O", "O", "O", "W", "W", "O", "O", "W", "W", "W", "W", "O", "O", "W", "W", "O", "O", "O", "O", "O", "O", "O", "O", "O", "O", "O", "O", "O", "O", "O", "O", "O", "O", "O", "O", "W", "W", "O", "O", "W", "W", "W", "W", "O", "O", "W", "W", "O", "O", "O", "O", "O", "O", "O", "O", "O", "O", "O", "O", "O", "O", "O", "O", "O", "O", "O", "O", "W", "W", "O", "O", "W", "W", "W", "W", "O", "O", "W", "W", "O", "O", "O", "O", "O", "O", "O", "O", "O", "O", "O", "O", "O", "O", "O", "O", "O", "O", "O", "O", "W", "W", "O", "O", "W", "W", "W", "W", "O", "O", "W", "W", "O", "O", "O", "O", "O", "O", "O", "O", "O", "O", "Au", "Au", "Au", "Au", "Au", "Au", "Au", "Au", "Au", "Au", "Au", "Au", "Au", "Au", "Au", "Au", "Au", "Au", "Au", "Au", "Au", "Au", "Au", "Au", "Au", "Au", "Au", "Au", "Au", "Au", "Au", "Au", "Au", "Au", "Au", "Au", "Au", "Au", "Au", "Au", "Au", "Au", "Au", "Au", "Au", "Au", "Au", "Au", "Au", "Au", "Au", "Au"], "positions_angstrom": [[-8.377, -10.39, 5.506], [-2.93, -5.062, 5.506], [-5.122, -7.87, 5.5], [-10.078, -2.541, 5.5], [-6.612, -3.973, 7.449], [-1.656, -9.302, 7.449], [-1.372, -1.205, 7.168], [-6.818, -6.534, 7.168], [-6.393, -1.299, 7.172], [-1.437, -6.628, 7.172], [-2.588, -0.074, 7.977], [-8.034, -5.403, 7.977], [-6.759, -9.204, 7.33], [-1.313, -3.875, 7.33], [-5.461, -2.696, 7.947], [-0.505, -8.024, 7.947], [-5.316, -7.783, 7.171], [-10.271, -2.454, 7.171], [-3.939, -1.248, 7.955], [-9.386, -6.576, 7.955], [-8.098, -10.426, 7.167], [-2.652, -5.098, 7.167], [-4.166, -9.262, 7.634], [-9.122, -3.933, 7.634], [-9.434, -9.123, 7.674], [-3.988, -3.794, 7.674], [-4.087, -6.492, 7.599], [-9.043, -1.163, 7.599], [-5.77, -2.612, 9.642], [-0.814, -7.94, 9.642], [-2.152, -0.018, 9.65], [-7.598, -5.347, 9.65], [-7.841, -10.633, 9.49], [-2.395, -5.304, 9.49], [-5.746, -7.77, 9.48], [-0.299, -2.441, 9.48], [-4.104, -1.154, 11.272], [-9.55, -6.483, 11.272], [-4.126, -9.114, 11.218], [-9.081, -3.785, 11.218], [-9.368, -9.124, 11.185], [-3.922, -3.795, 11.185], [-2.76, -0.066, 11.748], [-8.206, -5.394, 11.748], [-9.214, -1.071, 11.279], [-4.259, -6.399, 11.279], [-5.391, -2.744, 11.793], [-0.436, -8.072, 11.793], [-5.416, -7.758, 11.188], [-10.371, -2.43, 11.188], [-1.587, -9.434, 11.836], [-6.543, -4.106, 11.836], [-8.059, -10.465, 11.204], [-2.613, -5.136, 11.204], [-1.448, -1.425, 11.801], [-6.894, -6.754, 11.801], [-6.691, -1.37, 11.801], [-1.736, -6.699, 11.801], [-6.713, -9.351, 11.624], [-1.267, -4.022, 11.624], [-4.888, -2.607, 13.429], [-10.335, -7.936, 13.429], [-3.487, -10.547, 13.436], [-8.442, -5.219, 13.436], [-8.688, -10.547, 13.567], [-3.242, -5.219, 13.567], [-5.134, -7.936, 13.574], [-10.089, -2.607, 13.574], [-6.475, -4.05, 15.372], [-1.515, -9.377, 15.37], [-1.515, -1.387, 15.181], [-6.962, -6.717, 15.18], [-6.664, -1.453, 15.186], [-1.709, -6.783, 15.186], [-2.875, -10.478, 15.772], [-7.836, -5.153, 15.766], [-6.788, -9.45, 15.174], [-1.344, -4.12, 15.173], [-5.18, -2.448, 15.786], [-10.629, -7.779, 15.794], [-5.645, -8.076, 15.205], [-0.2, -2.746, 15.204], [-4.037, -1.082, 15.715], [-9.486, -6.41, 15.717], [-7.962, -0.077, 15.25], [-3.005, -5.408, 15.25], [-4.168, -9.133, 15.806], [-9.126, -3.805, 15.808], [-9.332, -9.12, 15.779], [-3.889, -3.793, 15.781], [-4.361, -6.488, 15.715], [-9.316, -1.159, 15.715], [-5.525, -2.46, 17.511], [-0.569, -7.797, 17.514], [-2.663, -10.663, 17.498], [-7.625, -5.344, 17.496], [-7.37, -0.05, 17.34], [-2.403, -5.385, 17.338], [-5.989, -7.91, 17.339], [-0.555, -2.577, 17.34], [-3.87, -1.193, 19.339], [-9.32, -6.542, 19.345], [-4.245, -9.172, 19.273], [-9.207, -3.854, 19.241], [-9.395, -9.277, 19.33], [-3.946, -3.938, 19.287], [-2.941, -10.496, 19.73], [-7.897, -5.169, 19.696], [-9.141, -1.269, 19.089], [-4.184, -6.59, 19.09], [-5.138, -2.503, 19.692], [-10.588, -7.837, 19.729], [-5.664, -8.003, 19.029], [-0.223, -2.674, 19.028], [-1.593, -9.239, 19.626], [-6.55, -3.91, 19.604], [-7.768, -0.054, 19.02], [-2.808, -5.381, 19.016], [-1.226, -1.327, 19.819], [-6.67, -6.656, 19.813], [-6.579, -1.219, 19.828], [-1.622, -6.549, 19.829], [-6.856, -9.308, 19.504], [-1.413, -3.979, 19.511], [-4.926, -2.598, 21.406], [-10.393, -7.922, 21.448], [-3.217, -10.453, 21.438], [-8.193, -5.131, 21.401], [-16.672, -6.055, 23.321], [-10.246, -6.575, 23.35], [-7.974, -8.384, 23.337], [-14.329, -7.565, 23.307], [-12.045, -9.194, 23.379], [-9.769, -10.835, 23.312], [-7.431, -12.359, 23.322], [-16.125, -10.021, 23.337], [-13.861, -11.809, 23.353], [-11.494, -13.274, 23.277], [-8.604, -4.019, 23.326], [-15.519, -14.387, 23.328], [-12.621, -5.124, 23.276], [-6.608, -3.875, 25.319], [-10.632, -4.675, 25.321], [-8.291, -6.296, 25.322], [-14.67, -5.529, 25.351], [-12.335, -7.148, 25.328], [-10.019, -8.764, 25.313], [-7.722, -10.42, 25.354], [-16.379, -7.984, 25.355], [-14.082, -9.634, 25.313], [-11.769, -11.251, 25.326], [-9.434, -12.873, 25.351], [-15.81, -12.108, 25.322], [-13.472, -13.727, 25.321], [-16.699, -5.923, 27.359], [-10.336, -6.743, 27.359], [-8.011, -8.382, 27.359], [-14.374, -7.562, 27.359], [-12.049, -9.202, 27.359], [-9.724, -10.842, 27.359], [-7.4, -12.481, 27.359], [-16.087, -10.022, 27.359], [-13.763, -11.661, 27.359], [-11.438, -13.301, 27.359], [-8.622, -4.283, 27.359], [-15.476, -14.121, 27.359], [-12.66, -5.103, 27.359], [-6.603, -3.873, 29.409], [-10.641, -4.693, 29.409], [-8.316, -6.333, 29.409], [-14.68, -5.513, 29.409], [-12.355, -7.152, 29.409], [-10.03, -8.792, 29.409], [-7.705, -10.432, 29.409], [-16.393, -7.972, 29.409], [-14.068, -9.612, 29.409], [-11.744, -11.252, 29.409], [-9.419, -12.891, 29.409], [-15.782, -12.071, 29.409], [-13.457, -13.711, 29.409]]}, "run_times": ["search of a film's placings with PET-MAD (180 atoms): 198 s on 16 vCPUs (AMD EPYC).", "r²SCAN+rVV10 relaxation of a slab, 5 runs (52 to 180 atoms): 101 to 915 s each on 16 vCPUs (AMD EPYC, Intel Xeon).", "r²SCAN+rVV10 levels of a slab (180 atoms): 316 s on 16 vCPUs (AMD EPYC)."]}